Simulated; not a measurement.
{"material": "amorphous Ge₄₆S₄₉Te₅", "nominal_atomic_percent": {"Ge": 46.0, "S": 49.0, "Te": 5.0}, "how_its_cells_were_made": "A learned potential (a NEP) cooled 6 melts of about 100 atoms (starting temperature 1200 K) at 0.7 K/ps, under 0.3 GPa, and another, PET-MAD, annealed them. VASP, in r²SCAN+rVV10 without spin, then relaxed each glass's atoms and volume at 0 K. The melts were cooled under a load, which was chosen to bring six trial glasses near their measured densities. So fast a quench leaves more disorder than a real glass has, and the composition may really crystallise or unmix.", "cell": "Number 1 of 6. One cell's values scatter about the glass's.", "atoms_in_the_cell": {"Ge": 46, "S": 49, "Te": 5}, "structure": {"method": "A learned potential's quench, last relaxed in r²SCAN+rVV10 by our DFT code.", "cubic_cell_side_angstrom": 13.728, "positions_angstrom": {"Ge": [[9.97, 6.72, 7.59], [8.04, 2.88, 13.27], [0.22, 1.4, 7.11], [5.87, 2.11, 6.52], [3.48, 0.89, 0.74], [8.88, 12.78, 8.59], [7.01, 1.46, 1.28], [10.95, 13.22, 7.05], [8.77, 11.13, 11.32], [2.01, 2.01, 10.29], [2.84, 7.61, 13.36], [5.41, 12.42, 7.69], [1.93, 5.38, 10.85], [11.03, 12.29, 3.3], [7.61, 5.06, 9.74], [10.91, 7.08, 0.46], [4.2, 4.58, 10.01], [8.33, 0.73, 4.96], [4.58, 5.83, 2.18], [10.44, 6.23, 2.79], [11.7, 1.7, 1.23], [0.3, 8.7, 11.52], [10.89, 12.67, 13.15], [5.02, 4.14, 7.71], [2.86, 5.27, 3.96], [0.27, 13.16, 5.67], [11.42, 9.63, 13.59], [6.8, 12.39, 4.56], [8.23, 5.05, 2.8], [2.25, 10.31, 4.79], [3.41, 5.42, 6.35], [10.89, 4.54, 12.28], [5.16, 11.99, 11.03], [12.29, 5.03, 5.51], [4.8, 12.87, 13.32], [3.26, 10.49, 11.64], [0.47, 3.55, 5.91], [5.29, 8.98, 6.85], [1.23, 12.65, 2.43], [12.82, 7.39, 6.01], [5.0, 4.61, 13.7], [1.43, 8.15, 5.69], [7.48, 5.15, 0.44], [0.49, 0.53, 13.03], [7.72, 2.62, 3.49], [9.89, 9.67, 5.86]], "S": [[12.48, 11.69, 6.37], [13.63, 0.27, 3.62], [4.02, 2.59, 11.09], [5.67, 2.95, 4.46], [1.24, 10.58, 10.71], [9.83, 10.8, 9.38], [6.96, 5.22, 7.61], [1.51, 4.84, 7.42], [9.03, 13.29, 11.86], [12.05, 1.14, 8.23], [10.62, 0.48, 4.91], [10.08, 3.25, 0.53], [9.05, 6.26, 12.89], [0.68, 7.02, 10.04], [5.82, 5.85, 10.9], [0.52, 3.61, 10.67], [11.95, 4.67, 3.34], [9.15, 9.95, 13.15], [4.7, 0.22, 6.19], [2.28, 5.46, 13.07], [7.37, 11.65, 6.85], [3.17, 7.59, 7.11], [3.27, 13.46, 2.68], [2.22, 1.33, 8.18], [10.52, 4.66, 6.84], [1.37, 6.95, 3.78], [3.54, 11.07, 0.09], [6.67, 10.39, 11.0], [1.77, 3.29, 4.1], [0.96, 10.52, 2.99], [10.08, 13.65, 1.51], [1.6, 2.09, 0.41], [12.12, 1.17, 12.6], [3.89, 8.33, 11.54], [11.87, 8.99, 11.39], [8.57, 7.78, 6.23], [4.92, 2.49, 1.4], [6.54, 13.0, 1.04], [4.02, 7.91, 1.46], [4.13, 10.69, 8.07], [9.3, 6.54, 9.74], [12.49, 5.67, 13.48], [5.56, 13.61, 9.56], [0.27, 12.36, 0.44], [8.02, 1.79, 6.99], [1.55, 0.03, 11.16], [0.89, 8.62, 13.67], [11.78, 8.01, 7.88], [2.2, 12.17, 5.99]], "Te": [[6.46, 6.61, 3.85], [4.71, 9.82, 4.32], [11.56, 8.46, 3.94], [8.16, 2.62, 10.63], [8.7, 10.72, 3.55]]}}, "density": {"method": "The volume that VASP's r²SCAN+rVV10 gave after the learned potential's quench.", "known_error": "It was about 4% under the measured density in 32 chalcogenide glasses and films.", "g_per_cm3": 3.56}, "thermal_conductivity": {"method": "Calculated by the harmonic theory of Allen and Feldman, in r²SCAN+rVV10 without spin, by our plane-wave PAW DFT code. That relaxed the cell's atoms again at its volume, to 0.003 eV/Å, and found its force constants by perturbation theory, at 300 eV and Γ. They were interpolated to 4×4×4 wavevectors, with the long-ranged forces of the Born charges. A mode's diffusivity sums its couplings to the others by the heat flux, and we gave that sum's delta function a Gaussian's standard deviation of 0.55 meV, which is four spacings of the lower half of the modes. The modes have Bose–Einstein statistics, and the structure is frozen at every temperature. Anharmonicity, the long free paths of sound waves, any electrons' heat and a film's interfaces are left out.", "known_error": "It usually reads low, and it failed its check on changes. For about 35 chalcogenide glasses and films at room temperature, it gave a median of about 0.75 of the measured value, and 0.6 to 1.15 for eight in ten. Most bulk selenides read about 0.7, as did Ge₂Sb₂Te₅, the best-measured film, while one laboratory's films and two Te-rich glasses mostly read high. It followed the changes among bulk Ge–Ga–Se glasses, but among like tellurides it did worse than assuming none. Other temperatures are unchecked, and many such glasses soften or crystallise below 600 K.", "at_300_k_w_per_m_k": 0.237, "along_x_y_and_z_at_300_k_w_per_m_k": [0.259, 0.223, 0.228], "by_temperature_w_per_m_k": {"100 K": 0.193, "150 K": 0.215, "200 K": 0.226, "250 K": 0.233, "300 K": 0.237, "400 K": 0.241, "500 K": 0.243, "600 K": 0.244}}, "dielectric_response": {"method": "Perturbation theory in r²SCAN+rVV10 by our DFT code, on one shifted k-point, with the ions' part from the harmonic modes at Γ. One soft mode can dominate that part in a cell.", "known_error": "These weren't checked against measurements, and defect levels in a quenched cell's gap can inflate them. In 99 chalcogenide cells the electronic constant was a median 6% above that of a method in VASP, and the static one 9%. In this cell, the program warned that the k-points may be too few for this response.", "electronic_dielectric_constant": 7.97, "static_dielectric_constant": 12.6, "mean_born_charges_e": {"Ge": 2.01, "S": -1.76, "Te": -1.25}}, "run_times": ["r²SCAN+rVV10 relaxation, perturbation theory with a field and Allen–Feldman sums in our DFT code (100 atoms): 750 s on 16 vCPUs (AMD EPYC)."]}